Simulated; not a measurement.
{"material": "amorphous SiO₂/largely crystalline HfO₂ with an oxide layer of 50% In and 50% Sc", "family": "dipole layers between amorphous silica and largely crystalline hafnia", "design": {"dopant": "In", "codopant": "Sc", "share": 50}, "added_cations_1e14_per_cm2": {"In": 3.63, "Sc": 3.63}, "method": "Learned potentials made this structure. NEP89 quenched the two films, and PET-MAD relaxed them, and then, with every mass set to 25 u, melted the middle of the stack at 5000 K, held it at 3200 K for 4.5 ps, cooled it to 1400 K in 9 ps and then to 100 K, and relaxed it. r²SCAN at 500 eV (PAW, Γ point, dipole correction) then relaxed it for up to 12 steps, towards 0.12 eV/Å. Atoms tagged 0 stayed where the potentials put them, and those tagged 2 moved as one body. The undoped stacks' and crystalline oxides' values were calculated beforehand in the DFT code, with the same PAW files. A threshold shift is the vacuum step of a blank, which is the same stack with a layer of HfO₂, less this stack's.", "check_against_measurements": "This method missed its check: for six elements, differences between mean shifts were 0.32 V off, where 0.25 was allowed and predicting no change gives 0.44. That supports a large change's direction, and not its size. The other quantities are unchecked. No measured shift was compared for In. Measured with Sc alone, in other stacks: −0.05 V for a whole film of its oxide, with fixed charge taken out (Adachi et al., ECS Transactions 11(4), 157, 2007).", "limits": "There is no silicon channel, gate metal or fixed charge, and the layer was put at the interface by hand. The potentials have no explicit long-range electrostatics. PET-MAD's energies favour large dipoles more than r²SCAN's do, so it probably exaggerates differences between layers. The slab's free faces can set its gap. The melt's height is fixed by an assumed volume for each oxide, which the added thickness mostly repeats.", "note": "This is one small glass. Its step scatters from glass to glass by 0.6 to 1.2 V, depending on the layer, so only the mean of many is a prediction. A state's shares are as the DFT code divides it among the atoms, and another division would give other shares.", "zero_of_the_shifts": "The blank only adds HfO₂ to HfO₂, which should shift nothing, yet its vacuum step lies 0.26 ± 0.05 V from that of the stack with no layer, for an unknown cause. So the zero of these shifts is unsure by about that much, and those from the blank were mostly more negative than the measured ones. This layer's mean shift is negative from the blank and positive from the stack with no layer, so the calculation doesn't show which way it moves a threshold.", "threshold_shift_of_all_cells_V": {"mean": -0.08, "standard_error": 0.066, "cells": 127, "mean_from_the_stack_with_no_layer": 0.192}, "r2SCAN": {"vacuum_step_hafnia_less_silica_eV": 0.105, "slab_gap_eV": 2.799, "highest_filled_state_shares": {"O": 0.95, "Si": 0.0, "Hf": 0.04, "In": 0.0, "Sc": 0.0}, "lowest_empty_state_shares": {"O": 0.55, "Si": 0.05, "Hf": 0.02, "In": 0.36, "Sc": 0.02}, "threshold_shift_V": -1.104, "largest_force_left_eV_per_angstrom": 0.084, "dopants": {"In": {"effective_coordination_number": 4.89, "oxygen_bond_angstrom": 2.153, "share_of_its_oxygens_on_Si": 0.38, "share_of_its_oxygens_on_Hf": 0.56}, "Sc": {"effective_coordination_number": 4.67, "oxygen_bond_angstrom": 2.058, "share_of_its_oxygens_on_Si": 0.5, "share_of_its_oxygens_on_Hf": 0.56}}, "Si_O_Si_bridges": 43, "oxygens_on_one_Si": 10, "O_O_bonds": 0}, "structure_from_the_learned_potentials": {"cell_angstrom": [10.5, 10.5, 29.0], "elements": "O O Si Si Si Si O Si O O O Si O O O O O O O O Si Si Si Si O O O O O O O Si O O O O O O Si O Si O O O Si Si Si Si O O Si Si Si O O O Si O O O O O O Si Si Si O O O O O O Hf O O O Hf O Hf O O Hf Hf O Hf O O O O Hf O Hf Hf O O O O O O O O O O O O O O O O Hf O O Hf Hf O Hf O O O O Hf Hf Hf O Hf Hf Hf Hf O O O O O O Hf O O O O Hf Hf O O Hf O O In Sc O O O O O In Sc O O In O O O In Sc Sc", "tags": "01000011111001110101001001000010001001101101101111101111101100010011000011211122222122212221112211222121211111121222211212121221121122211211212111111111111111111111", "positions_angstrom": [[1.488, 1.186, 7.084], [3.698, 1.159, 10.439], [5.208, 3.607, 6.428], [2.001, 6.512, 8.649], [0.108, 1.765, 7.779], [2.524, 10.424, 6.858], [0.23, 3.801, 11.302], [8.212, 0.95, 12.083], [2.814, 5.423, 12.244], [2.823, 10.187, 12.751], [7.118, 2.195, 12.094], [10.142, 4.735, 8.079], [2.964, 9.984, 8.377], [9.491, 8.355, 10.164], [4.767, 9.452, 10.216], [7.922, 0.425, 13.587], [0.076, 7.246, 5.285], [4.73, 7.877, 15.171], [6.92, 10.474, 6.297], [5.722, 9.143, 12.797], [5.449, 0.636, 6.631], [6.545, 5.991, 6.57], [3.572, 6.167, 11.014], [3.738, 6.014, 6.293], [5.057, 3.62, 8.045], [6.592, 3.89, 10.155], [7.717, 6.801, 5.814], [5.443, 2.107, 5.951], [2.614, 6.814, 5.461], [1.752, 9.341, 5.927], [2.419, 6.937, 10.134], [5.653, 4.68, 9.108], [9.348, 0.839, 7.27], [1.266, 7.563, 7.653], [6.895, 8.082, 10.602], [9.539, 5.99, 7.258], [3.376, 6.123, 7.878], [1.887, 7.953, 14.243], [9.575, 4.886, 11.026], [9.103, 8.836, 6.4], [1.578, 9.283, 13.342], [0.288, 1.817, 9.421], [10.342, 3.314, 7.298], [9.692, 1.475, 11.817], [6.854, 3.813, 11.75], [9.23, 7.217, 6.214], [3.126, 1.112, 11.993], [5.785, 8.805, 14.413], [4.44, 5.189, 10.071], [9.217, 4.734, 9.45], [0.369, 2.214, 11.009], [4.172, 0.146, 9.256], [5.49, 8.516, 11.304], [5.74, 4.224, 12.793], [8.274, 4.61, 11.943], [10.261, 6.287, 11.662], [10.019, 7.96, 11.635], [7.96, 9.428, 8.494], [1.713, 1.853, 11.795], [7.842, 10.474, 10.865], [6.523, 4.466, 6.002], [3.907, 4.44, 5.865], [3.986, 0.092, 6.111], [8.035, 9.088, 10.041], [1.427, 7.761, 6.036], [8.323, 10.082, 7.068], [4.105, 1.957, 12.996], [4.586, 7.238, 11.633], [5.176, 6.732, 6.103], [1.083, 5.178, 8.689], [6.45, 5.825, 8.221], [5.37, 0.556, 8.25], [7.656, 5.977, 19.227], [7.59, 4.356, 15.825], [7.537, 4.226, 21.893], [2.13, 5.583, 20.013], [8.396, 9.586, 18.214], [3.965, 4.872, 17.922], [7.538, 8.007, 23.272], [0.542, 6.76, 21.69], [4.037, 4.232, 21.902], [5.788, 5.343, 22.176], [4.035, 8.01, 23.278], [9.446, 2.72, 19.454], [5.788, 0.099, 22.185], [0.537, 4.231, 21.902], [9.287, 1.461, 23.665], [8.003, 7.883, 19.041], [2.286, 1.466, 23.672], [4.037, 2.762, 23.296], [5.787, 1.463, 23.662], [0.809, 2.038, 19.583], [5.803, 4.036, 16.927], [2.597, 2.825, 19.646], [2.287, 9.158, 23.709], [2.287, 3.911, 23.715], [5.866, 0.729, 20.089], [6.447, 9.289, 17.401], [9.284, 3.906, 23.714], [0.54, 9.485, 21.892], [4.03, 1.513, 21.709], [5.797, 5.564, 20.058], [2.286, 6.716, 23.656], [3.961, 0.073, 17.999], [7.536, 1.508, 21.707], [7.318, 3.801, 18.527], [0.771, 3.906, 18.057], [5.113, 2.398, 18.077], [2.212, 2.241, 16.193], [2.4, 4.225, 16.594], [7.26, 8.177, 14.845], [4.025, 6.761, 21.692], [0.484, 5.902, 18.81], [0.539, 8.008, 23.277], [5.789, 9.154, 23.704], [2.287, 0.104, 22.19], [7.537, 9.481, 21.886], [9.404, 5.466, 20.06], [6.375, 6.185, 17.353], [4.036, 9.486, 21.892], [3.949, 6.09, 19.487], [0.537, 2.761, 23.297], [4.022, 1.457, 19.568], [9.288, 6.711, 23.644], [7.635, 1.876, 19.626], [9.287, 5.342, 22.176], [2.287, 5.348, 22.181], [2.228, 9.421, 18.471], [3.755, 7.838, 18.548], [5.79, 3.908, 23.715], [9.94, 6.979, 14.848], [2.348, 0.212, 20.087], [5.785, 6.714, 23.643], [0.539, 1.513, 21.71], [7.537, 2.759, 23.293], [0.789, 7.956, 18.496], [9.782, 1.988, 16.163], [9.286, 9.152, 23.702], [5.993, 2.256, 15.682], [5.672, 0.675, 17.001], [9.289, 0.098, 22.185], [9.183, 5.807, 17.585], [7.536, 6.755, 21.688], [0.846, 0.866, 16.134], [1.907, 9.483, 16.522], [8.907, 0.17, 19.888], [8.12, 6.331, 15.771], [8.975, 9.299, 14.459], [1.491, 6.071, 16.882], [8.968, 8.462, 12.694], [9.503, 9.238, 16.518], [1.858, 4.483, 14.573], [0.806, 0.605, 18.167], [3.785, 4.078, 13.578], [5.211, 7.787, 17.076], [0.947, 8.637, 11.96], [5.589, 10.345, 15.014], [1.111, 6.106, 13.632], [7.524, 0.989, 17.808], [4.29, 4.335, 15.554], [0.513, 10.183, 14.225], [9.136, 3.576, 17.278], [0.732, 7.855, 16.286], [6.01, 1.515, 13.924]]}, "structure_after_r2SCAN": {"cell_angstrom": [10.5, 10.5, 29.0], "elements": "O O Si Si Si Si O Si O O O Si O O O O O O O O Si Si Si Si O O O O O O O Si O O O O O O Si O Si O O O Si Si Si Si O O Si Si Si O O O Si O O O O O O Si Si Si O O O O O O Hf O O O Hf O Hf O O Hf Hf O Hf O O O O Hf O Hf Hf O O O O O O O O O O O O O O O O Hf O O Hf Hf O Hf O O O O Hf Hf Hf O Hf Hf Hf Hf O O O O O O Hf O O O O Hf Hf O O Hf O O In Sc O O O O O In Sc O O In O O O In Sc Sc", "tags": "01000011111001110101001001000010001001101101101111101111101100010011000011211122222122212221112211222121211111121222211212121221121122211211212111111111111111111111", "positions_angstrom": [[1.488, 1.186, 7.084], [3.741, 1.21, 10.378], [5.208, 3.607, 6.428], [2.001, 6.512, 8.649], [0.108, 1.765, 7.779], [2.524, 10.424, 6.858], [0.289, 3.781, 11.254], [8.299, 0.917, 12.013], [2.85, 5.374, 12.165], [2.938, 10.127, 12.583], [7.202, 2.158, 11.986], [10.142, 4.735, 8.079], [2.964, 9.984, 8.377], [9.517, 8.248, 10.037], [4.77, 9.447, 10.183], [8.023, 0.392, 13.51], [0.076, 7.246, 5.285], [4.886, 7.811, 14.988], [6.92, 10.474, 6.297], [5.833, 9.178, 12.676], [5.449, 0.636, 6.631], [6.545, 5.991, 6.57], [3.596, 6.178, 10.99], [3.738, 6.014, 6.293], [5.057, 3.62, 8.045], [6.638, 3.878, 10.094], [7.717, 6.801, 5.814], [5.443, 2.107, 5.951], [2.614, 6.814, 5.461], [1.752, 9.341, 5.927], [2.448, 6.95, 10.114], [5.653, 4.68, 9.108], [9.348, 0.839, 7.27], [1.266, 7.563, 7.653], [6.902, 8.028, 10.513], [9.539, 5.99, 7.258], [3.376, 6.123, 7.878], [2.025, 7.874, 14.0], [9.629, 4.862, 10.992], [9.103, 8.836, 6.4], [1.691, 9.21, 13.143], [0.335, 1.801, 9.402], [10.342, 3.314, 7.298], [9.775, 1.442, 11.774], [6.927, 3.777, 11.681], [9.23, 7.217, 6.214], [3.193, 1.094, 11.926], [5.931, 8.771, 14.269], [4.457, 5.191, 10.056], [9.219, 4.705, 9.43], [0.442, 2.198, 10.986], [4.172, 0.146, 9.256], [5.523, 8.5, 11.235], [5.79, 4.206, 12.675], [8.334, 4.58, 11.907], [10.336, 6.255, 11.562], [10.106, 7.919, 11.504], [7.96, 9.428, 8.494], [1.784, 1.851, 11.778], [7.926, 10.418, 10.821], [6.523, 4.466, 6.002], [3.907, 4.44, 5.865], [3.986, 0.092, 6.111], [8.081, 9.021, 10.016], [1.427, 7.761, 6.036], [8.323, 10.082, 7.068], [4.197, 1.899, 12.913], [4.606, 7.246, 11.611], [5.176, 6.732, 6.103], [1.083, 5.178, 8.689], [6.45, 5.825, 8.221], [5.37, 0.556, 8.25], [7.883, 5.922, 18.99], [7.789, 4.31, 15.577], [7.776, 4.141, 21.604], [2.369, 5.515, 19.737], [8.634, 9.533, 18.011], [4.218, 4.843, 17.699], [7.776, 7.922, 22.983], [0.781, 6.675, 21.402], [4.276, 4.147, 21.614], [6.027, 5.258, 21.888], [4.274, 7.925, 22.989], [9.674, 2.658, 19.186], [6.026, 0.013, 21.896], [0.776, 4.146, 21.614], [9.526, 1.376, 23.376], [8.244, 7.824, 18.803], [2.525, 1.381, 23.383], [4.276, 2.677, 23.007], [6.026, 1.378, 23.374], [1.023, 1.963, 19.327], [6.014, 3.993, 16.704], [2.814, 2.757, 19.325], [2.526, 9.073, 23.42], [2.526, 3.825, 23.427], [6.111, 0.63, 19.775], [6.684, 9.241, 17.211], [9.522, 3.821, 23.425], [0.779, 9.4, 21.604], [4.268, 1.428, 21.42], [6.024, 5.506, 19.783], [2.524, 6.631, 23.367], [4.177, 0.03, 17.734], [7.774, 1.423, 21.418], [7.56, 3.777, 18.274], [0.976, 3.866, 17.823], [5.388, 2.368, 17.9], [2.478, 2.181, 15.971], [2.611, 4.171, 16.445], [7.41, 8.154, 14.669], [4.264, 6.676, 21.403], [0.707, 5.872, 18.589], [0.778, 7.923, 22.988], [6.028, 9.069, 23.415], [2.526, 0.019, 21.901], [7.776, 9.396, 21.597], [9.634, 5.385, 19.789], [6.614, 6.16, 17.109], [4.274, 9.4, 21.604], [4.176, 6.067, 19.258], [0.776, 2.676, 23.008], [4.242, 1.399, 19.316], [9.527, 6.626, 23.356], [7.869, 1.847, 19.37], [9.526, 5.257, 21.888], [2.526, 5.263, 21.892], [2.459, 9.38, 18.191], [3.971, 7.812, 18.323], [6.029, 3.823, 23.426], [10.094, 6.943, 14.637], [2.566, 0.15, 19.808], [6.024, 6.629, 23.354], [0.778, 1.428, 21.421], [7.776, 2.674, 23.004], [1.01, 7.919, 18.246], [10.037, 1.972, 15.867], [9.525, 9.066, 23.413], [6.201, 2.206, 15.504], [5.925, 0.629, 16.845], [9.528, 0.013, 21.897], [9.421, 5.787, 17.327], [7.774, 6.67, 21.4], [1.09, 0.847, 15.873], [2.105, 9.425, 16.249], [9.178, 0.122, 19.648], [8.294, 6.292, 15.567], [9.122, 9.278, 14.312], [1.715, 6.028, 16.642], [9.048, 8.449, 12.535], [9.696, 9.171, 16.304], [1.969, 4.349, 14.444], [1.021, 0.554, 17.886], [3.86, 3.997, 13.446], [5.432, 7.752, 16.881], [1.019, 8.65, 11.75], [5.713, 10.289, 14.901], [1.21, 5.996, 13.563], [7.811, 0.95, 17.56], [4.476, 4.286, 15.362], [0.646, 10.125, 14.018], [9.368, 3.535, 17.014], [0.91, 7.808, 16.082], [6.099, 1.431, 13.791]]}, "run_times": ["melt and quench of 2 cells with the learned potential PET-MAD, 64 runs (164 atoms): 2,557 to 7,213 s each on 4 vCPUs (AMD EPYC, Intel Xeon).", "r²SCAN relaxation, 128 runs (164 atoms): 101 to 719 s each on 16 vCPUs (AMD EPYC, Intel Xeon).", "HSE06 single point, 4 runs (164 atoms): 594 to 761 s each on 16 vCPUs (AMD EPYC, Intel Xeon)."]}